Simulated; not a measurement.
{"film": "amorphous InGaZnO₄ (cooled at 270 K/ps)", "defect": "one added H", "method": "Plane-wave PAW DFT in VASP 6.6.1, with the potentials In_d, Ga_d_GW, Zn, O and H, at 450 eV, in a periodic amorphous cell of about 72 metal atoms, made self-consistent at the one k-point (¼, ¼, ¼). Each run begins with a rough one in PBEsol, which in a charged cell gives a BRMIX warning, as it starts from neutral atoms. Every run is a single point at a structure that r²SCAN relaxed in our DFT code, in a cell that a learned potential had quenched. A defect's structure is a minimum from a search about one site. It needn't be the lowest there, nor its charge the stable one. The cell has one defect for about 100 O, and a uniform background cancels any charge. Its O are matched to the perfect film's by the least movement, which also names any vacant site, and a distance from the defect is from the nearest of that site and its H. r²SCAN and LAK are meta-GGAs, and HSE06 is a screened hybrid. A quadrupole coupling, as NMR sees it, is C_Q = eQV_zz/h, where V_zz is the largest principal value in size of the electric field gradient at the nucleus, with the atoms at rest and no spin. η is that tensor's asymmetry, from 0 to 1, and near 1 the sign of C_Q means little. Q is 2.85783 for ²H, −25.58 for ¹⁷O, 772 for ¹¹⁵In, 107 for ⁷¹Ga and 122 for ⁶⁷Zn, in mb (Pyykkö, Mol. Phys. 116, 1328, 2018), the last good to 8%. The cores are frozen, so their polarisation is left out. The atoms described are any H, any hydroxyl's O, the nearest metal to any H on metal and, where electrons are trapped, the nearby metal or pair of metals whose spheres gain most s electrons in r²SCAN. Beside an H, those must also match the metals that hold the electrons in our DFT code. If that leaves no O or no metal, the most changed one is added, which is that within 4 Å whose 1s level the defect moves most, up or down. In, Ga and Zn count as bonded to O within 2.65, 2.35 and 2.5 Å, and to H within 2.45, 2.2 and 2.25, and H to O within 1.3.", "film's_making": "The film is modelled by 8 cubic, periodic and stoichiometric cells of 168 atoms, with no surface and no hydrogen of their own. A learned potential cooled each from a melt, at 270 K/ps from 1,900 to 700 K, at no pressure. r²SCAN relaxed the cells to zero pressure, though a cube keeps a shear stress of about 1 GPa, and aged them: it put a vacancy (neutral, and +2) or a proton at each O, or a hydride beside each metal atom, relaxed, undid that and relaxed again, and kept any form that was over 0.04 eV lower with no O–O or metal–metal bond. A wider search can still find lower ones. A sputtered or ALD film isn't made so, and its structure may differ.", "known_errors": "Against PySCF's r²SCAN with all electrons in 11 small molecules, the gradients at In, Ga and Zn were on average 10 to 12% too small with the usual potentials, and 2 to 4% with semicore ones, which free the next s and p shells. With either they were about 4% too small at O, and 3% too large at H. In four cells of amorphous InGaZnO₄, semicore potentials raised In's by 10%, Ga's by 9% and Zn's by 4%. No value here is corrected for that. In five defects' cells with the usual potentials, a cutoff of 600 eV or four k-points moved an element's in r²SCAN by under 1% on average. No larger cell was tried, and no second code has repeated a film.", "lab_check": "Against seven measured couplings of Zn, Ga and O in crystalline oxides and hydroxides, r²SCAN's median miss was 20%, which misses our bar of 15%, LAK's 20% and HSE06's 18%. r²SCAN's were 20 to 26% too small at three Ga, 43% at the one Zn, and up to 17% too large at three O. With semicore potentials, which we tried afterwards, its median miss was 18%. We found none at In or H, or in a film.", "series": "Quadrupole couplings: added H atoms in amorphous InGaZnO₄ (cooled at 270 K/ps)", "cell": {"name": "cell 4, site 136", "atoms_with_no_defect": "In24 Ga24 Zn24 O96", "side_Å": 12.87, "film's_density_g/cm³": 5.75}, "charge": "−1", "hydrogen_is": "a hydroxyl", "atoms_within_4_Å_of_the_defect_or_described_below,_by_their_numbers_in_this_cell,_xyz_in_Å": "H 168: 0.00 0.00 0.00; O 142: 0.03 0.62 -0.74; Ga 28: 1.62 1.52 -1.06; O 131: 0.20 -2.48 0.74; O 128: -2.65 0.28 0.28; In 20: -1.94 1.55 -1.09; Zn 50: -1.38 -2.00 1.68; O 110: -0.95 1.89 2.38; O 146: 2.69 1.79 0.41; O 77: 0.39 -1.88 -2.76; In 11: 0.31 0.42 3.41; In 8: -0.06 -3.22 -1.32; O 136: 2.68 0.45 -2.19; O 116: -1.55 -0.73 3.12; O 164: 3.32 -1.07 0.92; O 155: -2.51 -1.44 -2.16; In 22: 2.88 0.45 2.23; O 130: 0.98 2.79 -2.20; Zn 66: 2.53 -2.71 0.20; In 14: -2.80 0.84 2.33; Ga 43: -3.52 -1.18 -0.57; In 3: -1.06 -0.68 -3.61; Zn 63: 2.20 -1.42 -2.81; O 117: -1.66 3.47 -0.32; O 111: -1.77 1.28 -3.19; O 125: -3.17 -2.14 1.04", "about_this_form": ["In r²SCAN this form's highest filled level lies over the conduction edge or within 0.3 eV of it, so in a larger cell the band may take its electrons.", "The perfect film here is a lower form of the cell, to which the search for this defect led.", "Its H is bonded as at charge +1, and metals nearby trap the two further electrons. Except in Ga-rich films with no In, such forms nearly always lie over their site's form at +1 in HSE06, even with the Fermi level at the conduction edge."], "nuclei": [{"nucleus": "²H of atom 168", "is": "a hydroxyl's H", "neighbours_(and_how_many_O_each_metal_has)": "nearest O at 0.967 and 2.60 Å; its O has Ga at 1.86 Å (4 O), In at 2.20 Å (5 O)", "C_Q_MHz": {"r²SCAN": 0.297, "LAK": 0.298, "HSE06": 0.298}, "η": {"r²SCAN": 0.07, "LAK": 0.07, "HSE06": 0.07}}, {"nucleus": "¹⁷O of atom 142", "is": "a hydroxyl's O", "neighbours_(and_how_many_O_each_metal_has)": "Ga at 1.86 Å (4 O), In at 2.20 Å (5 O); H at 0.967 Å", "from_the_defect_Å": 0.97, "in_the_perfect_film": "Ga at 1.82 Å (4 O), In at 2.10 Å (5 O), In at 2.45 Å (6 O)", "moved_from_there_Å": 0.71, "in_the_perfect_film_in_r²SCAN": {"C_Q_MHz": 3.95, "η": 0.38}, "C_Q_MHz": {"r²SCAN": 7.03, "LAK": -7.05, "HSE06": 7.2}, "η": {"r²SCAN": 0.97, "LAK": 0.93, "HSE06": 0.93}}, {"nucleus": "¹¹⁵In of atom 11", "is": "a metal with a share of the trapped electrons", "neighbours": "O at 2.19, 2.21, 2.31 and 2.31 Å; nearest metal In at 2.83 Å", "from_the_defect_Å": 3.45, "in_the_perfect_film": "O at 2.08, 2.15, 2.18, 2.18 and 2.23 Å; nearest metal Zn at 2.98 Å", "moved_from_there_Å": 0.44, "s_electrons_gained_in_r²SCAN": 0.14, "in_the_perfect_film_in_r²SCAN": {"C_Q_MHz": 343, "η": 0.33}, "C_Q_MHz": {"r²SCAN": -189, "LAK": -207, "HSE06": -211}, "η": {"r²SCAN": 0.93, "LAK": 0.81, "HSE06": 0.88}}, {"nucleus": "¹¹⁵In of atom 22", "is": "a metal with a share of the trapped electrons", "neighbours": "O at 2.05, 2.21, 2.23, 2.26 and 2.39 Å; nearest metal In at 2.83 Å", "from_the_defect_Å": 3.67, "in_the_perfect_film": "O at 2.11, 2.13, 2.14, 2.15, 2.30 and 2.52 Å; nearest metal Zn at 2.97 Å", "moved_from_there_Å": 0.8, "s_electrons_gained_in_r²SCAN": 0.08, "in_the_perfect_film_in_r²SCAN": {"C_Q_MHz": 195, "η": 0.93}, "C_Q_MHz": {"r²SCAN": -247, "LAK": -244, "HSE06": -260}, "η": {"r²SCAN": 0.27, "LAK": 0.24, "HSE06": 0.26}}], "other_atoms_within_4_Å": {"columns": "the atom (and its neighbours), its distance from the defect in Å, C_Q in MHz in the perfect film in r²SCAN, the same here in r²SCAN, LAK and HSE06, and η here in r²SCAN", "rows": ["Ga 28 (4 O) 2.46 -14.3 -15.0 -15.2 -15.9 0.34", "O 131 (InZn3, was InZn2) 2.60 4.08 3.52 3.36 3.59 0.15", "O 128 (In2Ga) 2.68 5.71 5.07 4.65 5.33 0.30", "In 20 (5 O) 2.71 257 -216 -214 -229 0.61", "Zn 50 (3 O) 2.96 49.9 49.7 50.6 50.2 0.23", "O 110 (In3, was In3Zn) 3.18 2.34 3.41 3.04 3.52 0.42", "O 146 (InGa2Zn, was InGaZn) 3.25 -5.15 4.56 4.41 4.65 0.80", "O 77 (In2Zn) 3.36 4.42 5.64 5.13 5.90 0.44", "In 8 (5 O) 3.48 266 299 296 316 0.42", "O 136 (InGaZn2) 3.49 -3.19 -3.41 -3.25 -3.55 0.91", "O 116 (In2Zn2) 3.56 1.66 2.11 1.97 2.18 0.70", "O 164 (In2Zn2) 3.61 2.17 -1.18 -1.05 -1.27 0.67", "O 155 (In2Ga, was In3Ga) 3.61 -4.02 4.67 -4.31 4.97 0.95", "O 130 (Ga2Zn) 3.69 4.44 4.58 4.31 4.72 0.41", "Zn 66 (5 O, was 4 O) 3.71 21.9 22.9 23.3 23.4 0.73", "In 14 (5 O) 3.74 -107 -233 -232 -247 0.74", "Ga 43 (5 O) 3.76 9.1 -7.3 -7.4 -7.7 0.70", "In 3 (5 O, was 6 O) 3.82 -258 202 200 211 0.72", "Zn 63 (4 O) 3.84 -24.4 -22.1 -22.3 -22.8 0.87", "O 117 (InGa2) 3.86 4.99 4.96 4.57 5.23 0.53", "O 111 (In2Zn2) 3.86 1.15 -1.11 -1.13 -1.14 0.67", "O 125 (InGaZn) 3.96 4.35 4.97 4.68 5.16 0.08"]}, "run_times": ["r²SCAN ground state, with core levels and field gradients, in VASP, 2 runs (168 to 169 atoms): 625 to 683 s each on 16 vCPUs (AMD EPYC).", "LAK ground state, with core levels and field gradients, in VASP (169 atoms): 573 s on 16 vCPUs (AMD EPYC).", "HSE06 ground state, with core levels and field gradients, in VASP (169 atoms): 1,864 s on 16 vCPUs (Intel Xeon)."]}